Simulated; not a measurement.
{"formula": "LaYAsS", "space_group": "R3m", "property": "Bader charges", "method": {"name": "r²SCAN+rVV10, with Bader's analysis of the density", "program": "our DFT code", "known_error": "In our tests on over 100 crystals, our DFT code's and VASP's mean charges of an element differed by 0.01 e in the median, and by about 0.3 e at most, in perchlorates, where our DFT code's match a calculation with all the electrons."}, "notes": ["A Bader charge is not an oxidation state: in a salt it's usually smaller, and in an alloy it also counts how the atoms share the space.", "Our own script averages the atoms' charges, and gives any maximum of the density on a bond between two like atoms of a non-metal or metalloid to those atoms.", "Electrons between the atoms, as in an electride, count as an atom's unless the density has a maximum there."], "values": {"mean_charges_e": {"La": 1.59, "Y": 1.81, "As": -1.84, "S": -1.56}, "mean_basin_volumes_Å3": {"La": 22.4, "Y": 15.7, "As": 32.8, "S": 28.9}}, "structure": {"cell": {"a": 4.133, "c": 20.227}, "sites": [["La", "3a", 0, 0, 0], ["Y", "3a", 0, 0, 0.4992], ["As", "3a", 0, 0, 0.2444], ["S", "3a", 0, 0, 0.7554]], "relaxed_in": "r²SCAN+rVV10", "starting_structure": "a calculated one from the Alexandria database"}, "ground_state": {"method": "r²SCAN+rVV10", "program": "our DFT code", "energy_above_hull_meV_per_atom": 27, "magnetic_order": "none"}, "run_times": {"this_property": ["Our DFT code, r²SCAN+rVV10 single point with Bader charges (4 atoms, 2,048 k-points): 28 s on 4 vCPUs (AMD EPYC)."]}}